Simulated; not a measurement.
{"title": "Selective deposition: binding and first reactions of IMe [1,3-dimethylimidazol-2-ylidene] on bare W(110)", "notation": "A star marks what is bound to the surface.", "series": [{"series": "Selective deposition: IMe [1,3-dimethylimidazol-2-ylidene] on each surface", "what_changes": "the surface"}, {"series": "Selective deposition: each inhibitor on bare W(110)", "what_changes": "the inhibitor"}], "method": {"slab": "The slab was cut from the bulk crystal, with 4 atomic layers. The lowest 2 are held at the bulk's places. For this record DFT relaxed all but the 32 held atoms of the slab's 64 (W₆₄), in a periodic cell of 10.95 by 10.95 Å at 109° (1.13 nm²) that is 27.5 Å high.", "dft": "Plane-wave PAW DFT, with a cutoff of 510 eV (around which the plane waves fade out), a 3×3 mesh of k-points centred on Γ, Gaussian smearing of 0.2 eV and a dipole correction. Each gas is one molecule in a box, at the same cutoff. Structures were converged on r²SCAN+rVV10's own forces, to 0.03 eV/Å unless a doubt says otherwise, by our optimiser, in which a learned potential only chooses the next point. Each energy is then a single point with a search for lower electronic states, magnetic ones included. The values in optB88-vdW, rev-vdW-DF2 and RPBE are such single points on r²SCAN+rVV10's structures, and not those methods' own minima or saddles. RPBE has no dispersion term, so can put a state that dispersion binds, as it does a large adsorbed molecule, far too high. The values on a finer k-mesh are single points on the same structures.", "search_for_poses": "Poses of the whole molecule were proposed by the learned potential PET-MAD-S 1.6.0 and another learned potential, from 240 starts and by brief heating. DFT relaxed 3 of the lowest. The bound state is the lowest that stayed whole, of those and of the reactions' own starts, and a lower one may exist.", "search_for_reactions": "The sorts of reaction were chosen by rule, from the molecule's groups and the face's sites. Each was searched with the potential PET-MAD (PET-MAD-S 1.6, learned from r²SCAN without spin), with D3(BJ) added, from many docked starts at a few sites of each kind and from the lowest poses, by climbing from half-made bonds and by driving them. DFT followed the likeliest paths of the likeliest sorts, going by their tops and by how firmly their products are held. A product is its own path's, and a lower one may lie at another site. A saddle has a negative curvature in DFT, and was followed down on both sides. No barrier was searched for between the gas, the bound state and a path's own start. A lower path, or another reaction altogether, may exist.", "warnings": "The optimiser's points go through the program's interface for dynamics, which can warn of a trajectory's energy whenever the search jumps to an unrelated structure. A real change of electronic state at a given structure shows against its single point, and is then listed as a doubt.", "states": "All of these are r²SCAN+rVV10's, unless a key names another method. An atom's number is its place in the cell, and a bonded neighbour is any atom within about 1.3 times the sum of the covalent radii, which at a saddle can be a mere contact. Energies count from the surface before the step, with any arriving gas far away. An imaginary wavenumber is from DFT's curvature along a direction that the optimiser's model gave, so its size is a lower limit. Where a molecule has no bound empty level, its LUMO is a state of its box. A d band's centre is taken from 10 eV below the Fermi level to 5 eV above. The dipole is the whole cell's, and is positive where its positive end is on top. Lists of vibrations hold the other atoms still, and so can give a smaller imaginary one. Positions are those of the molecule and the atoms that hold it, with the vacuum along +z."}, "known_errors": ["This method's transition states missed our check against measurements: r²SCAN+rVV10 put 18 of 19, mostly of small molecules on silicon and metals, lower against the gas than experiments do, and was off by 0.38 eV on average (76% of their mean size, or 3.7 decades in a rate at 250 °C), and rev-vdW-DF2 by 0.30 eV (59%). A second check judged r²SCAN+rVV10's mean errors by pass marks that we fixed beforehand. Its measurements are mostly of small molecules, and its desorptions mostly of weakly bound ones, near 200 K. The 55 free-energy barriers to desorption from metals were 22% off, mostly too high, which passes, but is no better than guessing one value for all (rev-vdW-DF2 was 30% off, mostly too low, and misses). Without Au and Ag r²SCAN+rVV10's error is 32%, which would miss. The 31 on bare oxides and graphite were 18% off, which passes (rev-vdW-DF2 was 29% off, and misses). The 20 prefactors of desorption were 1.5 decades off, mostly too high, which only just passes, but is no better than guessing one value for all. The 16 free-energy barriers to a first reaction on metals were 26% off, mostly too low, which misses (rev-vdW-DF2 was 26% off, mostly too low, and misses). The 14 free-energy barriers to a layer's decomposition on metals were 51% off, mostly too high, which misses, and is no better than guessing one value for all (rev-vdW-DF2 was 50% off, and misses). The worst was four times too high, in a perfect layer that left its fragments no free site, and 3 more layers gave no value. The 10 chances that a precursor reacts at a collision were 4.2 decades off, too high in 8, which misses, and is no better than guessing one value for all (rev-vdW-DF2 was 4.0 decades off, too high in 8, and misses). About half of those references are our estimates from the dose that saturates a face, whereas the calculation is for its best site. The 12 chances that H₂ or CH₄ reacts at a collision with a metal were 1.6 decades off, too high in 12, which passes (rev-vdW-DF2 was 1.0 decades off, too high in 10, and passes). The 43 full layers' densities were 27% off, which misses. On metals the outcome was right for 42 of 43 molecules that react on heating, and 18 of 27 that leave whole, which misses. Another 5 of its slowest cases hadn't ended. No rate was checked for a precursor of Mo, Ru or Hf, on a native oxide, or for any precursor on a layer.", "In r²SCAN+rVV10, 39 bound states moved by 0.02 eV on average (1% of the binding), and by 0.2 eV at most. The tops of 34 fastest reactions moved by 0.11 eV (11% of the barrier): four were lower by 0.1 to 0.5 eV, and three were higher, the worst by 0.8 and 1.2 eV. Once a slower reaction's top fell by 0.5 eV, which made it the fastest. Both searches share their potentials and their rules for sites, so they can miss the same path.", "Outside the rates, energies are electronic ones, extrapolated to no smearing, with no zero-point, thermal or entropy terms and no spin–orbit coupling. They hold for this slab and coverage, and the slab's size wasn't varied for this case.", "The face is one ideal slab, without steps, defects or impurities other than any that its description names, and it carries one such molecule in each cell.", "These are calculated steps on ideal slabs, and no forecast of whether or where a film grows, even where the methods agree. A rule that we built on such steps called 22 of 50 published cases of selective deposition rightly (44%), where always saying “no selectivity” gets 25."], "binding": {"value": {"quantity": "adsorption energy, which is negative where it binds. With its sign turned it's the barrier to desorption, if none lies in the way of adsorption", "eV": {"r²SCAN+rVV10": -4.1, "optB88-vdW": -3.43, "rev-vdW-DF2": -3.63, "RPBE": -1.88, "r²SCAN+rVV10 on a finer k-mesh": -4.04}, "agreement": "The slab's 3 methods with dispersion agree on the sign, and span 0.67 eV, or 16% of r²SCAN+rVV10's value. RPBE, without dispersion, has the same sign as r²SCAN+rVV10."}, "relaxed_poses_above_the_lowest_in_r²SCAN+rVV10_eV": "0.00, 0.39, 0.92. These are the relaxations' own energies, before any search for a lower magnetic state.", "held_by": "7 bonds between its C and the face's W and 2 bonds between its N and the face's W", "shortest_distances_Å": {"its C to the face's W": 2.11, "its N to the face's W": 2.1}, "its_most_stretched_bond": "C–C, by 8%", "states": {"the surface alone": {"bonded_neighbours_Å": {"W61": "10 W at 2.68 to 3.16", "W64": "10 W at 2.68 to 3.16"}, "bader_charges_e": {"W61": -0.06, "W64": -0.06}, "work_function_eV": 4.99, "d_band_centres_from_the_fermi_level_eV": {"W61": -0.2, "W64": -0.2}, "dipole_e_Å": 0.06}, "the free molecule": {"bonded_neighbours_Å": {"N66": "C71 1.36, C67 1.38, C65 1.45", "N69": "C71 1.36, C68 1.38, C70 1.45", "C71": "N66 1.36, N69 1.36"}, "bader_charges_e": {"N66": -1.31, "N69": -1.31, "C71": 0.79}, "homo_lumo_gap_eV": {"r²SCAN+rVV10": 4.89}}, "the bound molecule": {"bonded_neighbours_Å": {"W61": "C71 2.11, 10 W at 2.68 to 3.21", "W64": "N69 2.10, C71 2.44, C68 2.57, 10 W at 2.73 to 3.22", "N66": "C67 1.46, C65 1.46, C71 1.47, W49 2.10", "N69": "C68 1.46, C70 1.46, C71 1.47, W64 2.10", "C71": "N69 1.47, N66 1.47, W61 2.11, W49 2.44, W64 2.44"}, "bader_charges_e": {"W61": 0.35, "W64": 0.39, "N66": -1.16, "N69": -1.16, "C71": 0.0, "sum over the atoms from the gas": -1.21}, "work_function_eV": 3.63, "dipole_e_Å": 0.91}}, "vibrations": {"method": "r²SCAN+rVV10, harmonic, with imaginary wavenumbers written as negative", "moving_atoms": "C5H8N2", "zero_point_energy_less_the_reactants_eV": -0.02, "wavenumbers_per_cm": [3175, 3165, 3111, 3111, 3089, 3086, 2998, 2995, 1476, 1472, 1471, 1467, 1428, 1425, 1317, 1283, 1197, 1192, 1157, 1151, 1131, 1126, 1014, 1003, 956, 881, 867, 808, 802, 741, 732, 588, 565, 481, 427, 356, 310, 257, 249, 248, 206, 168, 148, 125, 60]}, "positions_Å": "W49 3.68 5.18 12.70; W52 4.58 2.57 12.76; W61 0.86 5.20 12.72; W64 1.82 2.55 12.70; C65 3.35 5.84 15.87; N66 3.30 4.90 14.75; C67 4.19 3.74 14.77; C68 3.34 2.55 14.77; N69 1.96 3.00 14.75; C70 1.08 2.64 15.87; C71 2.00 4.39 14.29; H72 3.10 5.34 16.81; H73 4.35 6.28 15.92; H74 2.62 6.63 15.66; H75 5.06 3.84 15.40; H76 3.55 1.69 15.40; H77 1.01 1.55 15.92; H78 1.48 3.04 16.81; H79 0.10 3.06 15.66"}, "reactions": [{"sort": "scission of one of its C–H bonds", "equation": "IMe → C₅H₇N₂* + H*, by C–H scission", "reacting_bonds": {"where_the_path's_search_began": "at a C bonded to three H and one N, with the molecule's H brought to a W atom bonded to ten W, and its C to a W atom bonded to ten W", "bonds_to_break": ["C65–H74"], "pairs_that_the_search_drew_together": ["H74–W50", "C65–W49"]}, "outcome": "One saddle was found on the path. The product has a lower form, which a learned potential found and DFT relaxed, and the way to it wasn't calculated. The reaction energy is that form's.", "values": [{"quantity": "barrier, from the bound molecule to the highest saddle", "eV": {"r²SCAN+rVV10": 1.07, "optB88-vdW": 1.1, "rev-vdW-DF2": 1.02, "RPBE": 1.15, "r²SCAN+rVV10 on a finer k-mesh": 1.08}, "agreement": "The slab's 3 methods with dispersion span 0.08 eV, or 7% of r²SCAN+rVV10's value."}, {"quantity": "energy of the highest saddle, from the reactants apart", "eV": {"r²SCAN+rVV10": -3.04, "optB88-vdW": -2.34, "rev-vdW-DF2": -2.61, "RPBE": -0.73, "r²SCAN+rVV10 on a finer k-mesh": -2.96}, "agreement": "The slab's 3 methods with dispersion agree on the sign, and span 0.70 eV, or 23% of r²SCAN+rVV10's value. RPBE, without dispersion, has the same sign as r²SCAN+rVV10."}, {"quantity": "reaction energy with all the products on the surface, from the reactants apart", "eV": {"r²SCAN+rVV10": -4.5, "optB88-vdW": -3.58, "rev-vdW-DF2": -3.88, "RPBE": -1.95, "r²SCAN+rVV10 on a finer k-mesh": -4.4}, "agreement": "The slab's 3 methods with dispersion agree on the sign, and span 0.92 eV, or 20% of r²SCAN+rVV10's value. RPBE, without dispersion, has the same sign as r²SCAN+rVV10."}], "states": [{"state": "the path's start", "is": "a minimum", "energy_eV": -4.1, "lengths_Å": {"C65–H74": 1.09, "H74–W50": 3.22, "C65–W49": 3.26}, "bonded_neighbours_Å": {"W49": "N66 2.10, C71 2.43, C67 2.54, 10 W at 2.73 to 3.22", "W50": "10 W at 2.65 to 3.18", "C65": "H73 1.09, H74 1.09, H72 1.09, N66 1.46", "H74": "C65 1.09"}, "bader_charges_e": {"W49": 0.39, "W50": -0.06, "C65": 0.36, "H74": 0.05, "sum over the atoms from the gas": -1.21}, "work_function_eV": 3.63, "dipole_e_Å": 0.91, "other_bonds_since_the_reactants": "W49–N66, W49–C67, W49–C71, W52–C67, W52–C68, W61–C71, W64–C68, W64–N69 and 1 more formed"}, {"state": "the saddle", "is": "a saddle", "energy_eV": -3.03, "lengths_Å": {"C65–H74": 1.48, "H74–W50": 1.85, "C65–W49": 2.92}, "imaginary_wavenumber_per_cm": 1194, "bonded_neighbours_Å": {"W49": "N66 2.14, C67 2.34, C71 2.39, 10 W at 2.67 to 3.20", "W50": "H74 1.85, C65 2.52, 10 W at 2.71 to 3.20", "C65": "H73 1.09, H72 1.09, N66 1.45, W50 2.52", "H74": "W50 1.85"}, "bader_charges_e": {"W49": 0.35, "W50": 0.15, "C65": 0.17, "H74": -0.12, "sum over the atoms from the gas": -1.49}, "work_function_eV": 3.77, "dipole_e_Å": 0.82, "other_bonds_since_the_reactants": "W49–N66, W49–C67, W49–C71, W52–C68, W61–C71, W64–N69 and W64–C71 formed"}, {"state": "the path's end", "is": "a minimum", "energy_eV": -4.36, "lengths_Å": {"C65–H74": 2.58, "H74–W50": 2.12, "C65–W49": 2.42}, "bonded_neighbours_Å": {"W49": "N66 2.15, C71 2.35, C67 2.41, C65 2.42, 10 W at 2.70 to 3.20", "W50": "H74 2.12, C65 2.38, 10 W at 2.69 to 3.21", "C65": "H73 1.09, H72 1.10, N66 1.47, W50 2.38, W49 2.42", "H74": "W62 1.86, W61 1.96, W50 2.12"}, "bader_charges_e": {"W49": 0.4, "W50": 0.24, "C65": -0.07, "H74": -0.49, "sum over the atoms from the gas": -1.98}, "work_function_eV": 3.76, "dipole_e_Å": 0.82, "other_bonds_since_the_reactants": "W49–N66, W49–C67, W49–C71, W50–C65, W52–C67, W52–C68, W61–C71, W61–H74 and 3 more formed"}, {"state": "the settled product", "bonded_neighbours_Å": {"W49": "N66 2.15, C71 2.36, C65 2.38, C67 2.39, 10 W at 2.71 to 3.22", "W50": "H74 2.03, C65 2.35, 10 W at 2.69 to 3.19", "C65": "H73 1.09, H72 1.11, N66 1.46, W50 2.35, W49 2.38", "H74": "W51 1.91, W55 2.03, W50 2.03"}, "bader_charges_e": {"W49": 0.4, "W50": 0.27, "C65": -0.06, "H74": -0.5}, "work_function_eV": 3.75, "dipole_e_Å": 0.83}], "vibrations_at_its_top": {"method": "r²SCAN+rVV10, harmonic, with imaginary wavenumbers written as negative", "moving_atoms": "C5H8N2", "zero_point_energy_less_the_reactants_eV": -0.21, "wavenumbers_per_cm": [3144, 3121, 3090, 3086, 3083, 3002, 2994, 1719, 1476, 1473, 1426, 1426, 1290, 1275, 1224, 1181, 1160, 1148, 1113, 1097, 1023, 997, 956, 922, 886, 845, 818, 775, 746, 653, 615, 566, 541, 453, 430, 383, 356, 322, 263, 254, 192, 170, 138, 110, -1195]}, "positions_Å": {"the saddle": "W49 3.69 5.16 12.61; W50 2.73 7.75 12.72; W52 4.60 2.53 12.79; W61 0.83 5.17 12.69; W64 1.83 2.56 12.71; C65 3.04 6.71 15.00; N66 3.20 5.30 14.69; C67 4.33 4.42 14.74; C68 3.80 3.02 14.81; N69 2.31 3.17 14.75; C70 1.58 2.79 15.96; C71 2.07 4.52 14.24; H72 2.45 6.85 15.91; H73 4.02 7.17 15.13; H74 1.86 7.06 14.20; H75 5.19 4.74 15.31; H76 4.11 2.39 15.64; H77 1.72 1.72 16.14; H78 1.94 3.37 16.82; H79 0.52 2.99 15.80", "the settled product": "W49 3.70 5.17 12.67; W50 2.72 7.73 12.67; W51 1.81 10.31 12.65; W52 4.59 2.54 12.76; W55 4.59 10.33 12.66; W61 0.87 5.20 12.71; W64 1.82 2.56 12.71; C65 3.56 6.61 14.56; N66 3.32 5.19 14.78; C67 4.38 4.22 14.76; C68 3.74 2.90 14.80; N69 2.27 3.15 14.75; C70 1.52 2.80 15.96; C71 2.11 4.54 14.29; H72 2.67 7.15 14.95; H73 4.46 6.90 15.10; H74 3.12 9.42 13.73; H75 5.28 4.47 15.31; H76 4.02 2.19 15.58; H77 1.59 1.72 16.11; H78 1.92 3.33 16.82; H79 0.48 3.07 15.80"}}], "rates": {"about": "Rates are by transition-state theory, from each named method's energies on r²SCAN+rVV10's structures, with a value for each temperature. The spread is the range of the methods' logarithms. rev-vdW-DF2 and optB88-vdW are close kin, so their agreement shows little. Gases are ideal, with their translation, rigid rotation, symmetry number and spin. Calculated vibrations are r²SCAN+rVV10's harmonic ones, of the whole molecule and of the surface's light atoms that it engages. A small imaginary one counts as real, and any under 50 cm⁻¹ is raised to that. Every site is taken to cover 0.2 nm², to match the calculated one, to ignore its neighbours and to trap each molecule that strikes it while it's empty. Desorption follows from that by detailed balance. “At once” marks a constant over kT/h, about 10¹³ s⁻¹, where this theory fails and no spread is given. A reaction's rate is how fast an unreacted site is converted for good, if that were its only reaction. A product can fall back until its by-product leaves, or until a further step uses it up, which is assumed to take a second. Only the time that a site spends unreacted is counted, so a rate can exceed that step's. An H atom that splits off an arriving molecule on a metal is assumed not to return. The rate includes the wait for a molecule, so it can't exceed the collisions, and methods that all reach that limit may still differ on the barrier. Tunnelling, other conformers and a weakly bound molecule's free gliding are left out, so the spread isn't the whole error. These are single steps on an ideal face, and not rates of growth.", "celsius": [150, 250, 350, 450], "gas_pressure_Pa": 10, "log10_collisions_with_a_site_per_second": [4.4, 4.4, 4.3, 4.3], "the_whole_molecule": {"vibrations": "calculated", "entropy_of_adsorption_J_per_mol_K_at_250_C_and_1_bar": -215, "desorption": {"log10_prefactor_per_second_at_250_C": 19.4, "arrhenius_activation_energy_eV_at_250_C": {"r²SCAN+rVV10": 4.07, "rev-vdW-DF2": 3.6, "optB88-vdW": 3.41}, "log10_rate_constant_per_second": {"r²SCAN+rVV10": [-29.2, -19.9, -13.6, -9.1], "rev-vdW-DF2": [-23.5, -15.3, -9.8, -5.8], "optB88-vdW": [-21.2, -13.4, -8.2, -4.4], "spread": [8.0, 6.5, 5.4, 4.7]}}, "log10_share_of_sites_taken_if_it_did_not_react": {"r²SCAN+rVV10": [0.0, 0.0, 0.0, 0.0], "rev-vdW-DF2": [0.0, 0.0, 0.0, 0.0], "optB88-vdW": [0.0, 0.0, 0.0, 0.0], "spread": [0.0, 0.0, 0.0, 0.0]}}, "reactions": [{"equation": "IMe → C₅H₇N₂* + H*, by C–H scission", "note": "By r²SCAN+rVV10 at 350 °C its H could return within a second, so its rate holds only if that H is carried off.", "vibrations": "calculated", "over_its_transition_state_from_the_bound_molecule": {"log10_prefactor_per_second_at_250_C": 12.6, "arrhenius_activation_energy_eV_at_250_C": {"r²SCAN+rVV10": 0.9, "rev-vdW-DF2": 0.86, "optB88-vdW": 0.93}, "log10_rate_constant_per_second": {"r²SCAN+rVV10": [1.8, 3.9, 5.3, 6.3], "rev-vdW-DF2": [2.4, 4.3, 5.7, 6.6], "optB88-vdW": [1.5, 3.6, 5.0, 6.1], "spread": [0.9, 0.7, 0.7, 0.5]}}, "log10_reverse_rate_constant_per_second": {"r²SCAN+rVV10": [-4.2, -0.9, 1.4, 3.1], "rev-vdW-DF2": [-2.0, 0.9, 2.9, 4.4], "optB88-vdW": [-1.6, 1.2, 3.2, 4.6], "spread": [2.6, 2.1, 1.8, 1.5]}, "log10_chance_that_a_colliding_molecule_reacts_before_it_leaves": {"r²SCAN+rVV10": [0.0, 0.0, 0.0, 0.0], "rev-vdW-DF2": [0.0, 0.0, 0.0, 0.0], "optB88-vdW": [0.0, 0.0, 0.0, 0.0], "spread": [0.0, 0.0, 0.0, 0.0]}, "log10_rate_per_site_per_second": {"r²SCAN+rVV10": [1.8, 3.8, 4.3, 4.3], "rev-vdW-DF2": [2.4, 4.1, 4.3, 4.3], "optB88-vdW": [1.5, 3.5, 4.3, 4.3], "spread": [0.9, 0.6, 0.0, 0.0]}}]}, "run_times": ["placing of the adsorbate's starts, by geometry alone: 4 s on 4 vCPUs (AMD EPYC).", "relaxations with a learned potential, and not DFT, 2 runs (79 atoms): 5 to 35 s each on one shared H100.", "anneals by molecular dynamics, and relaxations with a learned potential, and not DFT, 2 runs (79 atoms): 30 to 61 s each on one shared H100.", "search for poses with the learned potential PET-MAD-S 1.6.0 and D3 (79 atoms): 1,201 s on 16 vCPUs (AMD EPYC).", "r²SCAN+rVV10 relaxation, with the learned potential PET-MAD choosing the steps, 5 runs (64 to 79 atoms): 89 to 241 s each on 16 vCPUs (AMD EPYC, Intel Xeon).", "r²SCAN+rVV10 single point, with a search for lower electronic states, 6 runs (64 to 79 atoms): 486 to 1,109 s each on 16 vCPUs (AMD EPYC, Intel Xeon).", "r²SCAN+rVV10 relaxation of a molecule in the DFT code, with the learned potential PET-MAD choosing the steps (15 atoms): 20 s on 8 vCPUs (AMD EPYC).", "r²SCAN+rVV10 single point of a molecule in the DFT code, with a search for lower electronic states, 2 runs (15 atoms): 32 to 44 s each on 8 vCPUs (AMD EPYC, Intel Xeon).", "search for the step's paths with the learned potential PET-MAD and D3(BJ) (79 atoms): 713 s on 16 vCPUs (Intel Xeon).", "r²SCAN+rVV10 search for saddles and their ends in the DFT code, with the learned potential PET-MAD choosing the steps (79 atoms): 3,153 s on 16 vCPUs (AMD EPYC).", "rev-vdW-DF2 single point, with a search for lower electronic states, 3 runs (64 to 79 atoms): 253 to 496 s each on 16 vCPUs (AMD EPYC).", "optB88-vdW single point, with a search for lower electronic states, 3 runs (64 to 79 atoms): 310 to 443 s each on 16 vCPUs (AMD EPYC).", "RPBE single point, with a search for lower electronic states, 3 runs (64 to 79 atoms): 242 to 490 s each on 16 vCPUs (AMD EPYC).", "r²SCAN+rVV10 single point, with a search for lower electronic states, 2 runs (79 atoms): 553 to 884 s each on 60 vCPUs (AMD EPYC, Intel Xeon).", "rev-vdW-DF2 single point of a molecule in the DFT code, with a search for lower electronic states (15 atoms): 30 s on 8 vCPUs (AMD EPYC).", "optB88-vdW single point of a molecule in the DFT code, with a search for lower electronic states (15 atoms): 42 s on 8 vCPUs (Intel Xeon).", "RPBE single point of a molecule in the DFT code, with a search for lower electronic states (15 atoms): 17 s on 8 vCPUs (AMD EPYC).", "r²SCAN+rVV10 single point, with a search for lower electronic states (64 atoms): 2,106 s on 32 vCPUs (Intel Xeon).", "rev-vdW-DF2 single points on 3 structures in the DFT code, with a search for lower electronic states (79 atoms): 1,529 s on 16 vCPUs (AMD EPYC).", "optB88-vdW single points on 3 structures in the DFT code, with a search for lower electronic states (79 atoms): 1,286 s on 16 vCPUs (AMD EPYC).", "RPBE single points on 3 structures in the DFT code, with a search for lower electronic states (79 atoms): 1,720 s on 16 vCPUs (AMD EPYC).", "r²SCAN+rVV10 single points on 3 structures in the DFT code, with a search for lower electronic states (79 atoms): 2,742 s on 60 vCPUs (Intel Xeon).", "r²SCAN+rVV10 force constants by finite differences in the DFT code, 6 runs (79 atoms): 2,496 to 3,565 s each on 16 vCPUs (AMD EPYC).", "r²SCAN+rVV10 force constants by finite differences in the DFT code (15 atoms): 496 s on 8 vCPUs (AMD EPYC)."]}